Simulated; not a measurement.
{"film": "amorphous InGaZnO₄ of low density (4.75 g/cm³)", "defect": "one added H", "series": "Added H atoms in amorphous InGaZnO₄ of low density (4.75 g/cm³), from site to site", "method": "Plane-wave PAW DFT in our DFT code, at the one k-point (¼, ¼, ¼) and at the film's own fixed lattice. r²SCAN found the structures, with the middle of a smooth cutoff at 330 eV in the searches and then at 540 eV. HSE06, DD-PBE0 and HISS are single points at those structures, at 510 eV. DD-PBE0 has 1/ε∞ = 0.337 of exact exchange, by the film's calculated ε∞, and HISS is a double range-separated hybrid. An even number of electrons was relaxed without spin, and then tested for a lower magnetic state in r²SCAN, but in the hybrids only at saddles with a narrow gap. \"HSE06, relaxed\" is no single point, but has each structure converged again in HSE06. At each charge DFT relaxed starting structures about the site, and for a full shell that stayed there a learned potential proposed more. The lowest form at the site was taken, which needn't be the lowest in the cell. Where hops were searched, it then settled, step by step, into any lower minimum that it reaches with its electrons kept, either over less than 0.2 eV or, if that minimum is no hop away, by a way no higher than its lowest hop. Values are for the settled form unless they say otherwise. H was searched throughout one sphere, of radius 3.5 Å about an O, so its forms lie at different places. At +1 it's a hydroxyl. At −1 it was searched as H⁻ on metal, and separately as a hydroxyl beside two electrons that metals trap within 4.2 Å of the H, and a level takes the lower of those in each method unless it says otherwise. That second search mostly began by drawing two metals together as the O between them made way. It had no learned potential, hops or settling, so how fast its form arises is unknown, and charge 0 wasn't started from it. A formation energy has the Fermi level at the conduction edge, counts O from ½O₂ and H from ½H₂ at rest, and has Kumagai and Oba's correction for a charge's images. A level (q/q′) is the Fermi level at which those charges tie. Levels are counted from the same method's conduction edge in the perfect cell, with its atoms at rest, so a negative one is in the gap and a positive one in the band. That edge is at Γ, from a 2×2×2 mesh. Electrons that spread over more than a quarter of the atoms are the band's, and give no value. Atoms' shares and charges, lengths and harmonic wavenumbers are r²SCAN's. A free energy adds the ideal gas and three modes for each atom that comes or goes, and no other change in the film's vibrations or edges. To see whether the glass itself had relaxed, each full shell's form was undone, with any missing O put back in the best of up to 25 holes. A form one hop away wasn't, and may include such a gain. It's the end of one of the lowest few hops, and others may end lower. In, Ga and Zn count as bonded to O within 2.65, 2.35 and 2.5 Å, and to H within 2.45, 2.2 and 2.25. A bond to O is broken or made if it passes that by 0.15 Å on both sides. Coordinates are in Å from the O, the vacant site, the H or the middle of two H.", "film's_making": "The film is modelled by 8 cubic, periodic and stoichiometric cells of 168 atoms, with no surface and no hydrogen of their own. A learned potential cooled each from a melt, at 10 K/ps from 1,900 to 700 K, in a swollen box that it then released, which left it less dense, with wider voids. r²SCAN relaxed the cells to zero pressure, though a cube keeps a shear stress of about 1 GPa, and aged them: it put a vacancy (neutral, and +2) or a proton at each O, or a hydride beside each metal atom, relaxed, undid that and relaxed again, and kept any form that was over 0.04 eV lower with no O–O or metal–metal bond. A wider search can still find lower ones. A sputtered or ALD film isn't made so, and its structure may differ.", "known_errors": "At 34 sites r²SCAN's search was repeated with twice the effort and another seed. Of their 60 forms, 49 kept their energy within 0.05 eV. Seven came out lower, by up to 0.4 eV (about 30% of r²SCAN's gap), and four higher, by up to 0.75. Forms in five compositions were relaxed again in cells eight times as large, in r²SCAN at the lower cutoff and with no new search. Some bare vacancies then gave their electrons to the band, and fell by 0.4 to 1.5 eV (30% of r²SCAN's gap or more), so the small cell can hold forms that a film wouldn't. They were all three neutral ones whose filled level lay within 0.3 eV of the conduction edge, three of 13 from there to 0.7, and seven of nine at +1 within 0.6, but none of 13 deeper forms. With electrons kept at the defect, 39 levels moved by 0.05 eV (root mean square; 4% of that gap), and 81 formation energies by 0.06, but 20 others, in which more than five atoms move over 0.5 Å, by 0.18 (15%). At the same structures, 16 r²SCAN levels differed in VASP by 0.04 eV, and 40 formation energies by 0.07 (root mean squares; 3 and 5% of the gap). From each method's conduction edge, 29 levels lay on average 0.57 eV higher in r²SCAN than in the RPA with G₀W₀'s edge, and 0.40 higher in HSE06 (19 and 14% of G₀W₀'s gap). DD-PBE0's and HISS's differed from the RPA's by 2 and 5% of it (root mean squares), though their gaps are 17% wider. Those tests were made before the hydroxyl was searched at −1. With about twice the starts its energy stayed within 0.05 eV at 17 of 24 sites, fell at six, by up to 0.3 eV (about 25% of r²SCAN's gap), and rose at one, by 0.4. A site then also starts from the whole cell's other minima, which lowered about one in eight, by a median of 0.3 eV and up to 1.2. Others may be missed by as much. In cells eight times as large, 20 forms with two electrons trapped beside one H were relaxed again too. Five of the nine whose filled level lay over r²SCAN's conduction edge or within 0.3 eV of it gave them to the band, but none of 11 deeper ones. With their electrons kept, their levels moved by 0.05 eV (root mean square; 3% of r²SCAN's gap). With the hydroxyl, 13 r²SCAN levels differed in VASP by 0.02 eV (2% of the gap), and 11 lay on average 0.57 eV over the RPA's, HSE06's 0.36 over, DD-PBE0's 0.04 under and HISS's 0.06 over (19, 12, 1 and 2% of G₀W₀'s gap). The correction for images puts its whole charge at the H, which by a model of two point charges lowers its level by about 0.02 eV.", "lab_check": "We found no measured thermodynamic level or formation energy of this defect in an amorphous film, so those and their trends with composition are unchecked. r²SCAN and HSE06 make H a shallow donor in crystalline ZnO, In₂O₃ and β-Ga₂O₃, as H or muonium is observed to be, while DD-PBE0 and HISS put its (+1/−1) level 0.3 eV under β-Ga₂O₃'s conduction edge. In dense amorphous InGaZnO₄ each method makes the lowest H⁺ stabler than the lowest H⁻ up to the conduction edge, in all eight cells, and in HSE06 no neutral atom was stable at any of 58 sites, as measured carriers and muons imply. A hydroxyl beside two trapped electrons, which was searched after that check, is stabler than the cell's lowest H⁺ at the edge in one of them in DD-PBE0 and HISS, and in none in r²SCAN or HSE06. With no bar set, H⁻'s filled level there (at the 50 or so sites where it stood out from the valence band) was on average 27% shallower in HSE06 than a measured state that grows with H but may be OH's, and 3 to 6% deeper in HISS and DD-PBE0. Five of hydrogen's harmonic wavenumbers in crystalline ZnO and In₂O₃ were 5.3% from measured ones in r²SCAN (root mean square, with the stretches' anharmonicity taken out), which just misses our bar of 5%. HSE06's gap of amorphous InGaZnO₄ is 21% under measured ones, and DD-PBE0's and HISS's are 8 to 9% over.", "cell": {"atoms": "In24 Ga24 Zn24 O96", "side_Å": 13.65, "film's_density_g/cm³": 4.75}, "site": "cell 3, site 92, an O that was chosen at random, apart from its cell's others", "cell's_gap_eV": {"r²SCAN": 1.5, "HSE06": 2.6, "DD-PBE0": 4.14, "HISS": 3.46, "HSE06, relaxed": 2.64}, "calculated_static_permittivity_in_the_correction": 8.0, "charges": [{"charge": "+1", "starting_structures": "46, of which 10 went to another place or bonding", "hydrogen_is": "a hydroxyl", "hydrogen": [{"nearest_O_Å": 0.97, "next_O_Å": 2.62, "between_those_O_Å": 2.99, "nearest_O's_metals": "In at 2.18 Å (5 O), In at 2.20 Å (6 O)", "Bader_charge_e": 0.58}], "from_the_chosen_site_Å": 2.96, "film's_change": {"furthest_move": "O by 1.01 Å", "move_over_0.5_Å": "3 O", "bonds_broken": "1 In–O and 1 Zn–O", "bonds_made": "2 In–O"}, "atoms_within_3.5_Å_xyz": "H 0.00 0.00 0.00; O 0.21 -0.95 0.02; In -1.68 -1.81 -0.72; O -2.06 0.11 -1.62; In 1.03 -1.39 1.98; O 1.65 1.95 -0.77; Ga 2.76 0.50 -0.38; O 2.56 -0.14 1.36; O -2.88 -1.11 0.89; O -0.46 -0.62 3.19; Zn 0.87 1.86 -2.66; O -0.75 -2.04 -2.66", "H's_wavenumbers_cm⁻¹": [3700, 888, 686], "formation_energy_eV": {"r²SCAN": -0.7, "HSE06": -0.58, "DD-PBE0": -0.04, "HISS": -0.39, "HSE06, relaxed": -0.54}, "of_which_the_images'_correction_in_r²SCAN_eV": 0.15, "a_lower_form_one_hop_away": {"hop": "the proton moves to another O", "barrier_in_r²SCAN_eV": 1.0, "formation_energy_eV": {"r²SCAN": -1.08, "HSE06": -0.99, "DD-PBE0": -0.44, "HISS": -0.81, "HSE06, relaxed": -0.95}}}, {"charge": "0", "searched_without": "any start from the hydroxyl beside trapped electrons, which with one electron may be a form too, and the lowest", "starting_structures": "2, of which 1 trapped their charge elsewhere in the film and 1 gave electrons to the conduction band", "no_form": "r²SCAN found none here, and the hybrids weren't tried."}, {"charge": "−1", "searched_as": "H⁻ on metal", "starting_structures": "44, of which 15 went to another place or bonding", "hydrogen_is": "H on metal", "hydrogen": [{"nearest_O_Å": 2.813, "its_metals": "Zn at 1.62 Å (3 O), Zn at 1.68 Å (3 O)", "Bader_charge_e": -0.39}], "from_the_chosen_site_Å": 4.26, "film's_change": {"furthest_move": "O by 1.61 Å", "move_over_0.5_Å": "3 O, 1 In and 2 Zn", "bonds_broken": "1 In–O and 3 Zn–O", "bonds_made": "2 In–O and 1 Zn–O"}, "atoms_within_3.5_Å_xyz": "H 0.00 0.00 0.00; Zn 0.35 0.47 1.51; Zn -0.54 -1.58 -0.06; O -1.33 -1.68 -1.82; O -0.79 -0.41 2.88; O 0.90 -2.88 0.13; O 0.34 2.29 2.10; O 1.96 0.00 2.52; O -1.85 -2.57 1.07", "H's_wavenumbers_cm⁻¹": [1601, 1158, 428], "formation_energy_eV": {"r²SCAN": 0.41, "HSE06": 0.29, "DD-PBE0": -0.28, "HISS": 0.02, "HSE06, relaxed": 0.25}, "of_which_the_images'_correction_in_r²SCAN_eV": 0.16}, {"charge": "−1", "searched_as": "a hydroxyl beside two trapped electrons", "starting_structures": "98, of which 19 went to another place or bonding, 7 trapped their charge elsewhere in the film and 28 gave electrons to the conduction band, but the structure given came from a search of the whole cell, whose runs are in that one's record", "hydrogen_is": "a hydroxyl", "hydrogen": [{"nearest_O_Å": 0.966, "next_O_Å": 3.04, "between_those_O_Å": 3.86, "nearest_O's_metals": "Zn at 1.98 Å (4 O), Zn at 2.10 Å (3 O), In at 2.54 Å (6 O)", "Bader_charge_e": 0.59}], "trapped_electrons": {"of_the_highest_filled_level": "Zn with 3 O has 22% (and gains 0.52 e), Ga with 3 O has 19% (and gains 0.67 e)", "closest_of_those_metals": "Zn–Ga at 2.45 Å, against 3.06 in the perfect film"}, "from_the_chosen_site_Å": 3.18, "film's_change": {"furthest_move": "O by 2.28 Å", "move_over_0.5_Å": "9 O, 2 Zn and 2 In", "bonds_broken": "1 Ga–O and 4 Zn–O", "bonds_made": "3 In–O, 1 Ga–O and 3 Zn–O"}, "atoms_within_3.5_Å_xyz": "H 0.00 0.00 0.00; O -0.14 -0.63 0.72; Zn -0.57 0.10 2.50; Zn -1.83 -1.89 0.71; In 1.42 -2.61 0.36; O 1.92 0.85 -2.20; O 2.91 -1.23 0.03; O -1.31 -1.06 -2.71; O -0.58 -3.26 0.06; O 1.44 -2.27 -2.00; Ga 2.90 -0.72 -1.79", "H's_wavenumbers_cm⁻¹": [3761, 773, 648], "trapped_electrons'_Kohn–Sham_level_eV": {"r²SCAN": -0.7, "HSE06": -1.37, "DD-PBE0": -2.69, "HISS": -1.92}, "formation_energy_eV": {"r²SCAN": -0.04, "HSE06": -0.1, "DD-PBE0": -0.62, "HISS": -0.22}, "of_which_the_images'_correction_in_r²SCAN_eV": 0.12}], "level_(+1/−1)_from_the_conduction_edge_eV": {"r²SCAN": 0.33, "HSE06": 0.24, "DD-PBE0": -0.29, "HISS": 0.08}, "that_level_with_each_form_at_−1_eV": {"searched as H⁻ on metal": {"r²SCAN": 0.55, "HSE06": 0.44, "DD-PBE0": -0.12, "HISS": 0.2, "HSE06, relaxed": 0.4}, "searched as a hydroxyl beside two trapped electrons": {"r²SCAN": 0.33, "HSE06": 0.24, "DD-PBE0": -0.29, "HISS": 0.08}}, "that_level_with_the_lower_forms_one_hop_away_eV": {"r²SCAN": 0.52, "HSE06": 0.44, "DD-PBE0": -0.09, "HISS": 0.29}, "stable_charge_at_the_conduction_edge,_before_any_hop": {"r²SCAN": "+1", "HSE06": "+1", "DD-PBE0": "−1", "HISS": "+1"}, "those_methods_agree_on_it": false, "notes": ["In the first form at −1, it settled outside the places or the bonding that were searched, and the values are for where it went.", "In the first form at −1, the film doesn't go back once the defect is undone, but in r²SCAN stays 0.12 eV over where it began.", "In the second form at −1, relaxing in HSE06 led to another structure, with a move of 0.5 Å, so that has no value.", "In the second form at −1, the film doesn't go back once the defect is undone, but in r²SCAN stays 1.48 eV over where it began."], "note_on_the_runs": "A run of rough relaxations has up to four, with the time of all and the steps of the longest.", "run_times": ["rough r²SCAN relaxations of a search, in our DFT code, 31 runs (168 to 169 atoms): 59 to 720 s each on 8 vCPUs (AMD EPYC).", "relaxations with a learned potential, and not DFT, 2 runs (169 atoms): 6 s each on one shared H100.", "r²SCAN relaxation and single point, in our DFT code, 5 runs (168 to 169 atoms): 251 to 421 s each on 8 vCPUs (AMD EPYC, Intel Xeon).", "single points in HSE06, DD-PBE0, HISS, with the search for lower states, in our DFT code, 3 runs (168 to 169 atoms): 40 to 55 s each on one H200.", "HSE06 relaxation and single point, in our DFT code, 3 runs (168 to 169 atoms): 22 to 26 s each on one H200.", "r²SCAN force constants by finite differences, in our DFT code, 3 runs (169 atoms): 300 to 1,005 s each on 8 vCPUs (AMD EPYC, Intel Xeon).", "the molecule H₂ in each method, in our DFT code (2 atoms): 55 s on one H200.", "rough r²SCAN relaxations of a search, in our DFT code, 27 runs (168 to 169 atoms): 439 to 1,839 s each on 4 vCPUs (AMD EPYC, Intel Xeon).", "single points in HSE06, DD-PBE0, HISS, with the search for lower states, in our DFT code (169 atoms): 43 s on one H100.", "HSE06 relaxation and single point, in our DFT code (169 atoms): 30 s on one H100.", "single points in r²SCAN, HSE06, DD-PBE0, HISS, with the search for lower states, in our DFT code (168 atoms): 146 s on one H200.", "single points in HSE06, with the search for lower states, in our DFT code (168 atoms): 39 s on one H200."]}